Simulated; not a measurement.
{"formula": "CuNiFeF6", "space_group": "P4_2nm", "property": "band gap and magnetic moments under pressure", "method": {"name": "r²SCAN+U (U = 2.4 eV on Ni and 2.5 eV on Fe), from cells of slightly less and more volume with the shape and atoms relaxed, at 0 K", "program": "dft", "known_error": "In our tests of r²SCAN on nine mostly stiff crystals without moments, the gap's dE/d ln V was on average 1.0 eV from the measured one and its dE/dP 7 meV per GPa, though a soft crystal's error per GPa can be many times that, and those tests say nothing of a magnet's slopes."}, "notes": ["The remaining notes are on the crystal's structure and ground state.", "r²SCAN+U can choose the wrong magnetic order, or give one to a crystal that really has none."], "caution": "Some of these results are doubtful; see the notes after them.", "values": {"gap_slope_with_pressure_meV_per_GPa": 7.2, "gap_slope_with_log_volume_eV": -0.87, "least_direct_gap_slope_with_log_volume_eV": -0.9, "log_moment_slope_with_log_volume": 0.05, "hydrostatic_bulk_modulus_GPa": 120}, "structure": {"cell": {"a": 4.628, "c": 9.636}, "sites": [["Cu", "2a", 0, 0, 0], ["Ni", "2a", 0, 0, 0.3343], ["Fe", "2a", 0, 0, 0.6677], ["F", "4c", 0.2028, 0.2028, 0.497], ["F", "4c", 0.1978, 0.1978, 0.1735], ["F", "4c", 0.2007, 0.2007, 0.8323]], "relaxed_in": "r²SCAN+U (U = 2.4 eV on Ni and 2.5 eV on Fe)", "starting_structure": "a calculated one from the Alexandria database"}, "ground_state": {"method": "r²SCAN+U", "program": "dft", "energy_above_hull_meV_per_atom": 29, "band_gap_eV": 0.29, "magnetic_order": "ferrimagnetic"}, "notes_on_the_results": {"notes": ["With 1% less and more volume (steps of 0.01 in ln V), and the shape and atoms relaxed, in the same magnetic order, the pressure changes by +1.23 and −1.18 GPa, which is a bulk modulus of 120 GPa. Each 1% of volume changes a by 0.39% and c by 0.22%.", "The r²SCAN+U gap changes by +9 meV when squeezed and by −9 meV when stretched, so dE/d ln V is −0.87 eV and dE/dP is 7.2 meV per GPa.", "The least direct gap changes by +9 meV when squeezed and by −9 meV when stretched, so its dE/d ln V is −0.90 eV and its dE/dP is 7.5 meV per GPa.", "The integral of the spin density's size, which is 0.75 μB per atom, changes by −0.05% when squeezed and by +0.05% when stretched, so d ln m/d ln V is 0.05. The net moment doesn't change.", "A slope of under 1 eV in the volume is within the method's error, so even its sign is unsure.", "The remaining notes are on the crystal's structure and ground state.", "The crystal has moments on Cu, which has no U, and in our tests on such compounds so narrow a gap in r²SCAN+U was typically a seventh of HSE06's."]}, "run_times": {"this_property": ["r²SCAN+U relaxation in a fixed cell, 5 runs (18 atoms, 192 k-points, spin-polarised): from 13 s (1 step) to 62 s (4 steps) on 16 vCPUs, summing to 3.1 min.", "r²SCAN+U single point with band energies, 3 runs (18 atoms, 192 k-points, bands at 66 k-points, spin-polarised): 19 to 32 s each on 16 vCPUs, summing to 76 s.", "Together these used 70 vCPU-minutes."]}}